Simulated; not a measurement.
{"formula": "K2NpO2Cl4", "space_group": "C2/m", "property": "relaxed structure and formation energy", "method": {"name": "r²SCAN+U (U = 1 eV on Np)", "program": "dft", "known_error": "On 18 oxides and halides of Np and Pu in our tests, each left out of the fit of its elements' energies, it missed measured formation enthalpies by 0.04 eV per atom on average, but, partly against estimated enthalpies, it put some halides 0.05 to 0.27 too low."}, "notes": ["The values with spin–orbit coupling rest on a further run, with no atom moved and the spins started along c. All the others leave it out.", "The hull is built from a list of measured and predicted phases of these elements, in the same method. Most of those were relaxed by a learned potential and then loosely by DFT, which in a few left the potential's cell as it was.", "The energies of the metals with a U, and of O₂, F₂ and Cl₂, each have a shift that is fitted to measured formation enthalpies.", "In our tests on halides, partly against estimated enthalpies, the method favoured trivalent Np too much, by up to 0.25 eV per atom, which bears on the energy above the hull.", "The formation energy is relative to bcc K, Np's fitted energy, O₂'s fitted energy and Cl₂'s fitted energy.", "Our list of phases has no other structure of this formula, so none was compared.", "The moments on neptunium are the spins alone, without the orbital moment, which opposes the spin and is usually as large or larger. The real moments on neptunium, and their order, may be quite different, or they may vanish.", "Neptunium has no stable isotope, so this crystal is radioactive.", "The formation energy isn't corrected for spin–orbit coupling.", "In our tests on NpO₂ and PuO₂, the gap in r²SCAN+U was 0.9 to 1.4 eV too narrow (against the measured gaps in McCleskey et al., J. Appl. Phys. 113, 013515, 2013).", "With spin–orbit coupling a gap in r²SCAN+U is usually too narrow, so it needn't be nearer the real one than the gap without.", "r²SCAN+U can choose the wrong magnetic order, or give one to a crystal that really has none."], "caution": "Some of these results are doubtful; see the notes after them.", "structure": {"cell": {"a": 11.25, "b": 7.463, "c": 5.4, "beta": 82.92}, "sites": [["K", "4i", 0.3373, 0, 0.3033], ["Np", "2a", 0, 0, 0], ["O", "4i", 0.1177, 0, 0.7554], ["Cl", "8j", 0.111, 0.261, 0.2189]], "relaxed_in": "r²SCAN+U (U = 1 eV on Np)", "before_relaxation": {"source": "a calculated one, made by putting other elements into a structure from the Materials Project or the Crystallography Open Database and relaxing it with the learned potential PET-OMat", "space_group": "C2/m", "cell": {"a": 11.743, "b": 7.426, "c": 5.583, "beta": 91.78}, "sites": [["K", "4i", 0.3437, 0, 0.2591], ["Np", "2a", 0, 0, 0], ["O", "4i", 0.11, 0, 0.7862], ["Cl", "8j", 0.1132, 0.2594, 0.2359]]}}, "values": {"formation_energy_eV_per_atom": -2.316, "energy_above_hull_meV_per_atom": 0, "band_gap_eV": 2.07, "gap_is_direct": true, "least_direct_gap_eV": 2.07, "density_g_per_cm3": 3.61, "volume_Å3_per_atom": 25.0, "magnetic_order": "ferromagnetic", "kind_of_order_is_decided_in_this_method": false, "net_moment_μB_per_formula_unit": 1.0, "band_gap_with_spin_orbit_eV": 1.69, "dimensions_of_bonding": 3, "is_polar": false, "nearest_neighbours_Å": {"Np–O": 1.75, "Np–Cl": 2.67, "K–Cl": 3.25}, "neighbours": {"K": "8 Cl at 3.25 to 3.54 Å and 1 O at 3.25 Å [2 more O at 3.77 Å]", "Np": "2 O at 1.75 Å (180° apart) and 4 Cl at 2.67 Å [NpO₂Cl₄ octahedron, uneven bonds, angles 86 to 94°]", "O": "1 Np at 1.75 Å and 1 K at 3.25 Å", "Cl": "1 Np at 2.67 Å and 4 K at 3.25 to 3.54 Å"}, "lowest_mixture_of_other_formulas": [{"formula": "Np2O5", "space_group": "C2/c", "share_of_atoms": 0.311, "formation_energy_eV_per_atom": -3.232, "structure_is_from": "the Materials Project"}, {"formula": "KCl3", "space_group": "Pnma", "share_of_atoms": 0.267, "formation_energy_eV_per_atom": -1.182, "structure_is_from": "our own calculations"}, {"formula": "KCl", "space_group": "Fm-3m", "share_of_atoms": 0.222, "formation_energy_eV_per_atom": -2.226, "structure_is_from": "the Materials Project"}, {"formula": "K2NpCl6", "space_group": "P2_1/c", "share_of_atoms": 0.2, "formation_energy_eV_per_atom": -2.22, "structure_is_from": "Alexandria"}], "energy_above_that_mixture_meV_per_atom": -56}, "notes_on_the_results": {"notes": ["DFT reaches this structure both by itself and after a learned potential has taken the relaxation's first steps. No distortion of lower symmetry was looked for, except any that an order of spins or orbitals brings, so the crystal may be unstable against one.", "Another state ties with parallel spins, which are shown by convention.", "The lowest orders that were compared lie within 1 meV per magnetic atom of each other, so in this method the crystal would order only below about 10 K, if at all, unless other pairs of spins couple more strongly.", "The relaxed crystal is itself among the listed phases, one from OQMD.", "The magnetic order is undecided, since the lowest states are too close to rank with confidence.", "The gap depends on the order: in r²SCAN+U and on the same k-points, another state, with opposed spins and no net moment, has a gap that is 0.07 eV wider.", "Occupations of the f shells' natural orbitals, out of 1 for each spin, with U = 1 eV on Np: Np, majority 1.00, 0.64, 0.31, 0.30, 0.12, 0.11, 0.04 and minority 0.61, 0.26 × 2, 0.09, 0.08, 0.04, 0.00. These 5f orbitals are found without spin–orbit coupling, which would mix them, so the real states are combinations of them.", "The electrons with a U may settle in several states, and this is the lowest that a search found in this cell.", "The band gap is direct, at a point near k = (0, 0.49, 0). Both edges of the gap belong to the majority spin. The valence bands are as high at Γ, to within 0.01 eV. The conduction bands are as low at the zone-boundary point k = (0.5, 0.5, 0), to within 0.01 eV. Here k is in the reciprocal axes of the conventional cell."]}, "run_times": {"relaxation_and_ground_state": ["The learned potential PET-OMat, first guess at the structure, which DFT may not use (9 atoms): 10 s on 4 vCPUs (AMD EPYC).", "r²SCAN+U single point, 19 runs: from 6 s (9 atoms, 24 k-points, spin-polarised, light settings) to 72 s (9 atoms, 192 k-points, spin-polarised) on 4 vCPUs, summing to 11 min.", "r²SCAN+U single point, 2 runs (9 atoms, spin-polarised): 5 s (36 k-points) and 5 s (48 k-points) on one H100 GPU.", "r²SCAN+U single point, 11 runs (spin-polarised): from 14 s (18 atoms, 24 k-points, light settings) to 37 s (9 atoms, 144 k-points, light settings) on 16 vCPUs, summing to 5.3 min.", "r²SCAN+U search for the lowest filling of the orbitals, 3 runs (9 atoms, 12 k-points, spin-polarised, light settings): 5 to 20 s each on 4 vCPUs, summing to 33 s.", "r²SCAN+U relaxation, 3 runs (spin-polarised): from 14 s (9 atoms, 30 k-points, 2 steps) to 1.8 min (18 atoms, 24 k-points, 12 steps) on 16 vCPUs, summing to 3.0 min.", "r²SCAN+U relaxation, 2 runs (spin-polarised): 69 s (18 atoms, 24 k-points, 2 steps) and 1.9 min (9 atoms, 30 k-points, 9 steps) on 4 vCPUs (Intel Xeon).", "r²SCAN+U single point with band energies, 3 runs (9 atoms, spin-polarised): from 26 s (30 k-points, bands at 15 k-points) to 90 s (252 k-points, bands at 99 k-points) on 4 vCPUs (Intel Xeon), summing to 2.7 min.", "r²SCAN+U+SOC single point with band energies, 2 runs (9 atoms, 30 k-points): 37 s (bands at 15 k-points) and 75 s (with a search for the band edges over many further k-points) on 16 vCPUs.", "Together these used 3.9 vCPU-hours and 10 s of an H100."]}}